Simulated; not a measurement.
{"step": "Ti(CH3CH(CH3)O)4* → Ti(CH3CH(CH3)O)3(CH3C(CH3)O)* + H*", "covered_by": "Ti*, 32 in the cell, or 17.6 a nm²", "face": "C54-TiSi₂(111)", "about": "Part of a network of reactions for the thermal atomic layer deposition of TiSi2 on itself. The slab was cut from the crystal at rev-vdW-DF2's lattice (a = 4.805, b = 8.267, c = 8.541 Å), and is 6.9 Å thick, with its lowest 42% of atoms held and Si outermost. In rev-vdW-DF2 it had the lowest surface energy of 26 endings of 9 low-index faces that aren't polar, each in its smallest cell, at chemical potentials midway between those of the film's equilibria with its two neighbouring solids. In rev-vdW-DF2's tests of this slab with Cl, CO and an adatom, a finer k-mesh than the energies' moved an energy of adsorption by up to 0.01 eV (1.1%), a wider cell (where the site was the same) by 0.006 eV (0.5%), and more held layers by 0.04 eV (3.5%), where the percentages are of those energies' mean size. The film is taken to be this form of the crystal, though it may grow in another, or be amorphous.", "method": "Plane-wave PAW DFT in our DFT code. rev-vdW-DF2 made the structures and vibrations, from starts that learned potentials proposed, and r²SCAN+rVV10, optB88-vdW and RPBE are single points on those structures. optB88-vdW is close kin to rev-vdW-DF2, so their agreement shows little. RPBE has no dispersion, so it binds large fragments too weakly, to the slab and to each other. A star marks what is adsorbed. Energies are electronic, with no zero-point energy unless they say so. PET-MAD ran with D3 dispersion. The slab is Ti32Si64, with its lowest 40 atoms held, in a cell of 1.82 nm² by 27.5 Å, with a dipole correction. Its k-mesh is 2×2 shifted for structures and 2×2 shifted for energies, which are extrapolated from a Gaussian smearing of 0.2 eV. Each energy had a search for lower electronic states. rev-vdW-DF2's also tested for a magnet, and the other methods have spin only where it found one. In a bond or a structure the slab's atoms are marked (s) and the layer's (l), and z is from the slab's highest atom under the layer alone. Atoms count as bonded within 1.22 times the sum of their covalent radii plus 0.1 Å, and hollows of different stacking aren't told apart. Wavenumbers are with the slab held still, so by the reduced mass the stretch of a bond to one of its atoms is too low, by up to about half where that atom is much the lighter. The layer is held still too, so the stretch of a heavy atom's bond to one of its light atoms can be several times too low. The layer serves as the surface. Its atoms stay near their places in the lowest arrangement found in which all touch the slab, and none of the slab's moves by over about 1.8 Å. Each energy is taken against that layer alone. Whatever the equation names is added to the whole layer. Whether such a layer would form, or last at a process's temperature, isn't tested here. Each reactant and product is at its lowest found, in a cell of its own with the whole layer.", "the_layer_alone_in_rev-vdW-DF2": {"copies_by_their_bonds": {"Ti to 3 Si and 1 Ti": 8, "Ti to 1 Si": 8, "Ti to 2 Si": 8, "Ti to 4 Si and 2 Ti": 8}, "contacts_of_bonding_length_between_copies": {"Ti–Ti": 104}, "it_rebuilds_the_face": "It moves atoms of the slab by up to about 0.9 Å."}, "search": "The learned potential PET-MAD began 18 scans and 40 guesses with the bonds half made, and refined the lowest. DFT tried 2 of its lowest paths, and a lower one may exist. Moves between sites are taken to be faster than the step.", "known_errors": ["Against 15 barriers of small molecules on Ru, Rh, Ir and NiAl, derived from measurements (three are those of functionals that match molecular beams, one of them RPBE), the mean absolute error was 0.41 eV (46% of the mean size) in rev-vdW-DF2, 0.50 (55%) in r²SCAN+rVV10, 0.35 (39%) in optB88-vdW and 0.16 (18%) in RPBE. On average rev-vdW-DF2 put the 7 from the gas 0.56 eV (77%) too low, the 5 splittings on the surface 0.29 eV (31%) too low and the 3 recombinations 0.28 eV (22%) too high. In rev-vdW-DF2, 29 differences between them of over 0.2 eV (0.87 on average) were 58% off, and 86% had the right sign. So rev-vdW-DF2 missed our pass mark (0.2 eV and 25%, with differences under 50% off and 85% right in sign). RPBE met it. Trends between faces are barely tested. No measured case had a halogen, a precursor or a large ligand, or was on Mo or a silicide.", "In all 26 whole reactions that were checked against tabulated enthalpies (of metal halides, carbonyls and RuO₄), all four methods put the way from the gaseous precursor to the film too far uphill, by a mean 1.6 to 1.9 eV a molecule (47% to 57% of the mean size). Their spread doesn't show this error, and how it's shared among the steps is unknown.", "That check is of clean faces. Among spectators only two values were checked, water's binding among O on Ru and CO's barrier to burning among O on Rh (with 0.44 of a layer, against the measured 0.5), and the mean absolute error was 0.18 eV (20% of the mean size) in rev-vdW-DF2, 0.33 (37%) in r²SCAN+rVV10, 0.18 (21%) in optB88-vdW and 0.27 (30%) in RPBE. These are too few for a pass.", "A lower arrangement may exist. A fragment that is no step's reactant has seldom had such a start.", "Of 161 random states and tops on covered faces, a search twice as long from another seed found one lower by over 0.1 eV for 29 (18%), by 1.12 eV at most, and only a higher one for 25. It found one for 1 of the 2 that had none.", "In 14 random cases with no spin in the narrower cells, VASP's r²SCAN+rVV10 gave the saddles' heights over their two ends within 0.008 eV of this program's on average (1.0% of their mean size), and 0.04 eV at worst."], "outcome": "On the lowest proposed path DFT couldn't converge this step's saddle, so the barrier is only an estimate, which may be too high or too low. The top is no stationary point: DFT relaxed it with its reacting coordinates held where PET-MAD's path was highest, and with springs on any other bond within the adsorbate that was about to part. ", "top_above_the_reactants_eV": {"clean": {"rev-vdW-DF2": 1.15, "r²SCAN+rVV10": 1.21, "optB88-vdW": 1.22, "RPBE": 1.64}}, "top_above_the_free_molecule_eV": {"clean": {"rev-vdW-DF2": -0.77, "r²SCAN+rVV10": -0.87, "optB88-vdW": -0.95, "RPBE": 1.95}}, "in_rev-vdW-DF2": {"apart": {"Ti(CH3CH(CH3)O)4*": "Ti to 6 Ti; O to 1 Ti (×2); C to 1 Ti; O to 2 Ti (×2)"}, "at_the_top": {"bonds_to_the_slab_Å": {"Ti1–Ti(l)": [2.73, 2.81, 2.84, 2.92, 3.15, 3.31], "C2–Ti(l)": [2.63], "O12–Ti(l)": [2.11, 2.21], "O23–Ti(l)": [2.17, 2.18], "C28–Ti(l)": [2.29], "H29–Ti(l)": [1.84], "O34–Ti(l)": [2.04], "O45–Ti(l)": [1.99]}, "own_bonds_Å": {"C2–C6": 1.53, "C6–C8": 1.52, "Ti1–O12": 2.12, "C6–O12": 1.46, "C13–C17": 1.52, "C17–C19": 1.52, "Ti1–O23": 2.14, "C17–O23": 1.46, "C24–C28": 1.51, "C28–C30": 1.51, "Ti1–O34": 1.98, "C28–O34": 1.39, "C35–C39": 1.52, "C39–C41": 1.52, "Ti1–O45": 2.04, "C39–O45": 1.45}, "bader_charge_e": -2.39, "bader_charges_e": {"Ti1": 1.15, "C2": -0.08, "C6": 0.47, "C8": -0.0, "O12": -1.21, "C13": -0.08, "C17": 0.47, "C19": 0.01, "O23": -1.21, "C24": 0.0, "C28": 0.42, "C30": 0.02, "O34": -1.2, "C35": 0.01, "C39": 0.49, "C41": 0.02, "O45": -1.17}, "work_function_eV": {"the_layer_alone": 3.52, "with_it": 2.62}, "moment_of_the_cell_μB": {"the_layer_alone": 6.02, "with_it": 3.07}, "wavenumbers_cm-1": "989i 51 60 70 75 82 88 96 108 117 125 128 139 144 158 167 170 181 197 206 219 226 232 233 238 242 257 265 267 278 283 292 298 341 352 364 396 402 425 430 439 459 491 506 514 521 527 532 785 793 795 813 832 883 889 895 899 900 910 915 921 967 972 976 988 1065 1069 1069 1086 1112 1122 1123 1144 1172 1180 1188 1189 1285 1292 1298 1300 1314 1319 1326 1328 1335 1341 1348 1353 1356 1362 1375 1386 1413 1413 1420 1425 1428 1430 1432 1435 1437 1439 1444 1452 1499 1507 1527 2695 2715 2791 2816 2858 2884 2897 2903 2911 2913 2918 2927 2937 2944 2973 2978 2980 2985 2985 2991 2992 2999 2999 3008 3020 3028 3029"}}, "doubts": ["Some of these results are doubtful; see the notes after them."], "notes_on_the_results": {"doubts": ["Ti(CH3CH(CH3)O)4* has a moment in r²SCAN+rVV10 that differs from rev-vdW-DF2's by over 2 μB, so that energy may include the slab's own magnetism.", "In rev-vdW-DF2 1 of 4 starts of Ti(CH3CH(CH3)O)4* didn't stay as they were. The lowest of those moved an atom of the surface by 1.7 Å, 0.22 eV above the given state.", "The top moves an atom of the slab or the layer by 1.57 Å, so it doesn't simply lie on the face as that was cut.", "The top has a moment in r²SCAN+rVV10 that differs from rev-vdW-DF2's by over 2 μB, so that energy may include the slab's own magnetism.", "The layer alone has a moment in r²SCAN+rVV10 that differs from rev-vdW-DF2's by over 2 μB, so that energy may include the slab's own magnetism."]}, "run_times": ["a search for a fragment's layers with the learned potential PET-MAD (139 atoms): 6,732 s on 16 vCPUs (AMD EPYC).", "anneals by molecular dynamics, and relaxations with a learned potential, and not DFT (128 atoms): 128 s on one shared H100.", "relaxations with a learned potential, and not DFT (128 atoms): 1 s on one shared H100.", "rev-vdW-DF2 relaxation of a slab in our DFT code, 5 runs (128 atoms): 596 to 1,205 s each on 16 vCPUs (AMD EPYC).", "rev-vdW-DF2 single point on a slab in our DFT code, with a search for lower electronic states, 4 runs (128 to 173 atoms): 262 to 1,801 s each on 16 vCPUs (AMD EPYC).", "a search for a fragment's poses with the learned potential PET-MAD (173 atoms): 4,784 s on 16 vCPUs (AMD EPYC).", "a search for a step's saddles with the learned potential PET-MAD (173 atoms): 2,255 s on 16 vCPUs (AMD EPYC).", "rev-vdW-DF2 search for a saddle and its ends in our DFT code, with the learned potential PET-MAD choosing the steps (173 atoms): 6,772 s on 16 vCPUs (AMD EPYC).", "r²SCAN+rVV10 single point on a slab in our DFT code, with a search for lower electronic states, 2 runs (128 to 173 atoms): 755 to 2,855 s each on 16 vCPUs (AMD EPYC).", "optB88-vdW single point on a slab in our DFT code, with a search for lower electronic states, 2 runs (128 to 173 atoms): 408 to 509 s each on 16 vCPUs (AMD EPYC, Intel Xeon).", "RPBE single point on a slab in our DFT code, with a search for lower electronic states, 2 runs (128 to 173 atoms): 278 to 992 s each on 16 vCPUs (AMD EPYC, Intel Xeon).", "rev-vdW-DF2 force constants of an adsorbate by finite differences in our DFT code, 8 runs (173 atoms): 2,163 to 7,385 s each on 16 vCPUs (AMD EPYC, Intel Xeon)."]}